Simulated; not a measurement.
{"formula": "MgAg2Sb", "space_group": "I4/mmm", "property": "Mössbauer parameters", "of": {"nucleus": "121Sb"}, "method": {"name": "r²SCAN", "program": "dft", "known_error": "In our tests its isomer shifts missed 16 measured ones by 0.5 mm/s on average, and its quadrupole couplings missed 83 measured ones of various elements, three of them Sb's, by 10% in the median."}, "notes": ["The parameters are for atoms at rest. Velocities are for the γ ray of 37.13 keV. The coupling is eQVzz, for the ground level's tabulated quadrupole moment Q of −543 mb (Stone, IAEA, INDC(NDS)-0833, 2021).", "The isomer shift is against InSb, from the density at the nucleus by a straight line that is fitted to the measured shifts of 16 sites. In our tests that line put InSb itself at +0.47 mm/s, and not at zero. How well it ranks similar crystals hasn't been tested.", "Spin–orbit coupling is left out, which can move the gradients at and beside Sb. In our tests it moved some heavy elements' by next to nothing, and Bi's in Bi₂Se₃ by over half."], "values": {"sites": {"Sb": {"isomer_shift_mm_per_s": -1.11, "quadrupole_coupling_mm_per_s": -12.81, "Vzz_1e21_V_per_m2": 29.2, "asymmetry": 0, "Vzz_axis": "along c"}}}, "structure": {"cell": {"a": 4.234, "c": 8.926}, "sites": [["Mg", "2a", 0, 0, 0], ["Ag", "4d", 0, 0.5, 0.25], ["Sb", "2b", 0, 0, 0.5]], "relaxed_in": "r²SCAN", "starting_structure": "a calculated one from the Alexandria database"}, "ground_state": {"method": "r²SCAN", "program": "dft", "energy_above_hull_meV_per_atom": 138, "magnetic_order": "none"}, "notes_on_the_results": {"notes": ["By Löwdin's projections, Sb's valence shell holds 1.85 s and 4.29 p electrons, of which the p orbital along the axis of Vzz holds 1.25 electrons, and the two across it 1.52 each on average. These counts move charge from anions to cations, so they compare only between sites with like neighbours, and to about 0.03 electron. In our tests such counts followed large changes of a gradient, but not always those of about 10%. In a few test crystals an s electron was worth about −19 mm/s of shift, and a p electron +1."]}, "run_times": {"this_property": ["r²SCAN single point with electric field gradients (4 atoms, 12,800 k-points): 21 s on 16 vCPUs (Intel Xeon).", "r²SCAN single point with electric field gradients (4 atoms, 4,800 k-points): 24 s on 4 vCPUs (Intel Xeon).", "r²SCAN single point (4 atoms, 3,200 k-points): 45 s on 4 vCPUs (Intel Xeon).", "Together these used 10 vCPU-minutes."]}}